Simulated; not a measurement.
{"kind": "the pinning of a ferroelectric domain wall by a point defect", "material": "ZrO₂", "phase": "the polar orthorhombic phase (Pca2₁), with its long axis a, its polar and spacer layers of oxygen stacked along b, and its polar axis c. Its non-polar parent is taken as the cubic fluorite", "condition": "on its own relaxed lattice", "wall": "180° wall on (010), with the tetragonal pattern reversed and the polar layers in register, which is locally Pbca", "domains": "B is A under the operation (a,b,−c) about a cation's site of the cubic fluorite. The tetragonal pattern is the oxygen columns' alternating shift along a.", "route": "As the wall moves, the threefold oxygens pass through the cations' plane, into the next tetrahedron along c. A layer that is half switched shears towards the monoclinic phase, and isn't counted as a form of this wall.", "defect": "Y in place of Zr paired with a vacancy of O, with a charge of +1", "site": "at (0, 0, 0) and (0.25, −0.25, −0.25) of the non-polar parent's cell. The oxygen's site has 3 cation neighbours in A and 3 in B", "method": "Plane-wave PAW DFT at 0 K, with no applied field and no zero-point energy, in our DFT code, whose builds are named with the runs below. The main method is r²SCAN+rVV10, on whose forces the structures were relaxed. The periodic cell has 168 sites and two walls, and is 35 Å long. Its vectors are held at the clean cell's, midway through a step. The defect repeats every 7.3 Å along the wall, one to 54 Å², and every energy is for that area. A uniform background balances its charge, with no correction. Its images make a charged sheet, whose field can attract a wall that is more polarisable than a domain. One wall was put at 4 places, 5.1 Å apart. At each, the defect began on its own site, wherever the switching had carried that, and its diffusion wasn't searched. Deep in a domain the defect lies 12.0 Å or more from either wall. Each time DFT relaxed it, the learned potential PET-MAD then relaxed 11 shaken copies, and DFT tried the lowest other forms that it found, and those from the wall's other places, if any. PET-MAD also relaxed up to 24 starts each time with one nearby oxygen moved by about 1 Å. DFT tried up to three low forms from those, and any like forms from the other places, short of a hop, which lowered none of the structures. Switching carries one part of the defect along, and a wall that leaves it behind wasn't calculated. A wall's stated distance leaves out any slide or lean of under a fifth of a step. At its lowest place, the host's moves and any empty site count from a clean cell whose wall lies only about there, which can shift them by 0.1 Å or more. A climbing elastic band joins each place to the next. It began on the clean wall's path, and on another too where PET-MAD found a lower one from other orders of the moving rows. The values in r²SCAN, PBEsol, LDA and HSE06 are single points on the main method's structures, stretched to each one's own lattice, which tend to agree better than separate relaxations would. Our DFT code's energies are on a shifted 2×2×1 k-mesh, at a cutoff of 540 eV (510 in HSE06). Its search for lower electronic states was on for each of those points, which were closed shells, without spin.", "numerical_checks": "For 55 cases in AlN, GaN and ZnO, a cell of 1.5 or 2 times the area, with longer columns, changed 54 bindings by 0.012 eV on average (7% of their mean size, and 0.15 eV at most, though some under 0.04 eV rose by half or more), and one by 0.22 eV, or 46% (GaN's N vacancy with a charge of +3, which took another form in the wider cell). But the barrier through the defect, less the clean wall's, fell in 46 of the 47 that have one, on average by about 100% of its mean size, and in nine enough to change its sign. For three defects in PbTiO₃, at 2.25 times the area, those two changes were 27% and 87%. For six at HfO₂'s Pbca wall, at twice the area, they were 7% and 104%, and for a charged vacancy the second changed sign. At another of HfO₂'s (010) walls three bindings fell by 8 to 38%, most for a charged vacancy that had held the wall partway through a step. So barriers, and such bindings, hold only for the cell that is named. Other walls of fluorites, and the niobates, hadn't been compared so. In 16 cases VASP's bindings on the same structures differed by 4% on average. Three times as many shaken copies changed none of 15 defects in AlN, HfO₂ and PbTiO₃ by over 1 meV, but shakes can miss a lower form altogether. Only fluorites can have had such starts, and the method says if they did. ", "series": ["The 180° wall on (010), with the tetragonal pattern reversed and the polar layers in register, which is locally Pbca, moving so that the threefold oxygens pass through the cations' plane, into the next tetrahedron along c, in ZrO₂, on its own relaxed lattice, with a defect at (0, 0, 0) and (0.25, −0.25, −0.25) of the non-polar parent's cell, in a supercell of 168 sites, changing the defect", "The 180° wall on (010), with the tetragonal pattern reversed and the polar layers in register, which is locally Pbca, moving so that the threefold oxygens pass through the cations' plane, into the next tetrahedron along c, with Y in place of a cation paired with a vacancy of O, with a charge of +1, at (0, 0, 0) and (0.25, −0.25, −0.25) of the non-polar parent's cell, in a supercell of 168 sites, changing the crystal"], "lab_check": "No measured wall energy, barrier or binding energy was found for HfO₂ or ZrO₂, so these values are unchecked. Of the first twelve 180° walls calculated in Hf₀.₅Zr₀.₅O₂, the main method's lowest is the one that is locally Pbca, which is the one that has been imaged (PMC8814215). That is a weak test, since earlier calculations agree. A preprint's line scans find more La at two of HfO₂'s walls than in the domains (arXiv:2603.15041), and our mark, set beforehand, was that La paired with a vacancy binds by over 0.05 eV at more than half of the walls. It does so at four of the six that were calculated, one of them by only 0.07 eV, and the other two give no binding, since the vacancy hops. That too is weak, as it tests only a sign, and our rule for telling a hop was settled after those runs.", "doubts": ["Some of these results are doubtful; see the notes after them."], "frame": "The wall lies in the xy plane, with the domain A above it and B below, and a step moves it upwards, so that B grows. From the non-polar parent, A's cations are shifted against its anions towards +x, and B's towards −x, and at a 90° wall both towards +z as well. A row is a line of atoms along x.", "meanings": "The binding energy is how far the lowest of the wall's places lies below the defect deep in the domain that it prefers. It's about zero or negative for a defect that repels the wall. It's counted from the named site, and another may be far lower even in a domain. The highest climb is the largest rise from any place to a later one as the wall passes, where steps beyond those calculated are taken to have the clean barrier.", "binding_energy_eV": {"r²SCAN+rVV10": -0.061, "r²SCAN": -0.064, "PBEsol": -0.057, "LDA": -0.054, "HSE06": -0.065}, "energy_deep_in_B_less_that_deep_in_A_eV": {"r²SCAN+rVV10": -0.163, "r²SCAN": -0.139, "PBEsol": -0.138, "LDA": -0.19, "HSE06": -0.15}, "clean_wall's_barrier_eV": {"r²SCAN+rVV10": 0.656, "r²SCAN": 0.688, "PBEsol": 0.65, "LDA": 0.69, "HSE06": 0.768}, "barrier_of_the_step_through_the_defect_upwards_and_downwards_eV": {"r²SCAN+rVV10": [1.202, 0.945], "r²SCAN": [1.227, 1.008], "PBEsol": [1.157, 0.911], "LDA": [1.216, 0.91], "HSE06": [1.318, 1.113]}, "highest_climb_to_pass_the_defect_upwards_and_downwards_eV": {"r²SCAN+rVV10": [1.279, 1.442], "r²SCAN": [1.283, 1.42], "PBEsol": [1.206, 1.343], "LDA": [1.3, 1.49], "HSE06": [1.372, 1.519]}, "agreement": "The methods agree on the sign of the defect's binding energy to the wall, and span 17% of the largest value. The methods agree on the sign of the barrier of the step through the defect, as the mean of its two directions, less the clean wall's, and span 17% of the largest value. The methods agree on the sign of the highest climb to pass the defect, in the harder direction, less the clean wall's barrier, and span 13% of the largest value.", "as_the_wall_passes": {"states": ["defect deep in A", "wall 8.2 Å below the pair's middle", "top of band 1", "wall 3.2 Å below the pair's middle", "top of band 2", "wall 1.9 Å above the pair's middle", "top of band 3", "wall 6.9 Å above the pair's middle, in a changed form", "defect deep in B, in a changed form"], "energies_eV": {"r²SCAN+rVV10": [0.0, 0.002, 0.692, 0.077, 1.279, 0.334, 1.089, -0.102, -0.163], "r²SCAN": [0.0, -0.001, 0.709, 0.054, 1.282, 0.274, 1.072, -0.074, -0.139], "PBEsol": [0.0, -0.001, 0.665, 0.048, 1.205, 0.293, 1.025, -0.082, -0.138], "LDA": [0.0, 0.004, 0.728, 0.084, 1.3, 0.39, 1.15, -0.135, -0.19], "HSE06": [0.0, -0.002, 0.783, 0.051, 1.369, 0.256, 1.145, -0.085, -0.15]}}, "in_r²SCAN+rVV10": {"clean_wall_energy_mJ_per_m2": -23, "single_domain": {"lattice_Å": {"a": 5.271, "b": 5.06, "c": 5.083}, "change_of_polarisation_as_the_wall_passes_by_Berry_phases_µC_per_cm2": 132.8}, "deep_in_A": {"Y in place of Zr": {"distances_to_the_nearest_counter_ions_Å": [2.2, 2.21, 2.23, 2.27, 2.27, 2.28, 2.63, 3.58], "Bader_charge": 2.24}, "a vacancy of O": {"distances_of_the_nearest_counter_ions_from_the_empty_site_Å": [2.17, 2.24, 2.43, 3.29]}, "from_the_first_part_to_the_second_Å": [-1.84, 0.61, -0.97], "furthest_move_of_a_host_atom": "O, by 0.60 Å"}, "deep_in_B": {"Y in place of Zr": {"distances_to_the_nearest_counter_ions_Å": [2.24, 2.28, 2.31, 2.32, 2.41, 2.42, 2.42, 2.49], "Bader_charge": 2.27}, "a vacancy of O": {"distances_of_the_nearest_counter_ions_from_the_empty_site_Å": [2.17, 2.21, 2.41, 3.33]}, "from_the_first_part_to_the_second_Å": [-3.26, 0.63, -0.9], "furthest_move_of_a_host_atom": "O, by 1.21 Å"}, "at_the_lowest_of_the_wall's_places": {"Y in place of Zr": {"distances_to_the_nearest_counter_ions_Å": [2.24, 2.29, 2.3, 2.32, 2.41, 2.41, 2.42, 2.5], "Bader_charge": 2.27}, "a vacancy of O": {"distances_of_the_nearest_counter_ions_from_the_empty_site_Å": [2.17, 2.22, 2.4, 3.34]}, "from_the_first_part_to_the_second_Å": [-3.25, 0.62, -0.89], "furthest_move_of_a_host_atom": "O, by 1.23 Å"}}, "from_the_last_filled_level_to_the_first_empty_one_on_the_k-mesh_deep_in_A_deep_in_B_and_at_the_lowest_place_eV": {"about": "The charged sheet bends the bands across this cell, which can narrow these by 1 eV or more, and in a squat cell its images can widen them. So they're neither the crystal's gap nor a lone defect's level.", "r²SCAN+rVV10": [3.99, 4.17, 4.14], "HSE06": [5.06, 5.28, 5.25], "with_the_walls_and_no_defect": {"r²SCAN+rVV10": 4.53, "HSE06": 5.66}}, "structure_in_r²SCAN+rVV10": {"about": "The atoms within 3.9 Å of the first-named part of the defect at the lowest of the wall's places, in Å from it.", "atoms": ["Y 0.000 0.000 0.000", "O 1.442 -1.224 1.196", "O -1.269 1.229 1.453", "O -1.121 -1.611 1.200", "O 1.507 1.247 -1.241", "O -1.457 -1.317 -1.399", "O 1.375 1.373 1.432", "O -1.396 1.491 -1.291", "O 1.228 -1.693 -1.370", "Zr -2.377 -0.251 2.474", "Zr 2.398 -0.176 -2.588", "O -0.585 -0.778 3.452", "Zr 0.172 -2.612 2.479", "Zr -2.445 2.662 0.088", "Zr 2.723 2.390 0.146", "Zr -0.152 -2.570 -2.605", "Zr 2.622 -0.198 2.550", "Zr 0.131 2.661 2.532", "Zr 2.638 -2.609 0.088", "Zr -0.082 2.697 -2.552", "Zr -2.360 -2.881 0.146", "Zr -2.546 -0.244 -2.759"]}, "notes_on_the_results": {"doubts": ["Deep in B the defect shifted 1 of the rows beside it by over a third of a reversal.", "In 2 of the 6 relaxed structures, which are marked below, a host atom lies over 1 Å from its place in the clean cell, so the defect has changed its form there. Any value that rests on them includes that change, which in so narrow a cell can take in a whole layer of oxygen. Such a layer can be half reversed, so the wall's stated distances are then only nominal, a lower form at one place may have been refused as another's, and one step's barrier isn't like for like with other defects'.", "Band 3 has more humps than its images resolve, so a lower form or path may have been missed."]}, "run_times": ["r²SCAN+rVV10 relaxation of the unit cell in our DFT code, with starts or steps proposed by the learned potential PET-MAD, and its Berry phases (12 atoms): 42 s on 8 vCPUs (AMD EPYC).", "r²SCAN+rVV10 relaxations and elastic bands of a clean wall in our DFT code, with starts or steps proposed by the learned potential PET-MAD and a rough term for long-range fields (84 atoms): 971 s on 16 vCPUs (AMD EPYC).", "r²SCAN+rVV10 single points in our DFT code, with a search for lower electronic states, 3 runs (84 to 168 atoms): 196 to 1,214 s each on 16 vCPUs (AMD EPYC).", "r²SCAN+rVV10 relaxations and elastic bands of the clean wall in the defect's cell, in our DFT code, with starts or steps proposed by the learned potential PET-MAD (168 atoms): 1,750 s on 16 vCPUs (AMD EPYC).", "r²SCAN+rVV10 relaxations of the defect with the wall at one place, in our DFT code, with starts or steps proposed by the learned potential PET-MAD, 6 runs (167 atoms): 300 to 2,122 s each on 16 vCPUs (AMD EPYC, Intel Xeon).", "r²SCAN+rVV10 relaxations in our DFT code, where the defect's forms at the wall's places differed, from each other's, 2 runs (167 atoms): 351 to 429 s each on 16 vCPUs (AMD EPYC).", "a search by the learned potential PET-MAD for forms of the defect with one anion moved far, and r²SCAN+rVV10 relaxations in our DFT code of any low ones, 6 runs (167 atoms): 246 to 940 s each on 16 vCPUs (AMD EPYC, AMD EPYC 9755, Intel Xeon).", "r²SCAN+rVV10 elastic bands of one step of the wall, in our DFT code, with starts or steps proposed by the learned potential PET-MAD, 3 runs (167 atoms): 1,560 to 3,644 s each on 16 vCPUs (Intel Xeon).", "r²SCAN relaxation of the unit cell in our DFT code, with starts or steps proposed by the learned potential PET-MAD, and its Berry phases (12 atoms): 49 s on 8 vCPUs (AMD EPYC).", "r²SCAN single points in our DFT code, with a search for lower electronic states, 2 runs (167 to 168 atoms): 416 to 1,072 s each on 16 vCPUs (AMD EPYC, Intel Xeon).", "PBEsol relaxation of the unit cell in our DFT code, with starts or steps proposed by the learned potential PET-MAD, and its Berry phases (12 atoms): 51 s on 8 vCPUs (AMD EPYC).", "PBEsol single points in our DFT code, with a search for lower electronic states, 2 runs (167 to 168 atoms): 216 to 696 s each on 16 vCPUs (Intel Xeon).", "LDA relaxation of the unit cell in our DFT code, with starts or steps proposed by the learned potential PET-MAD, and its Berry phases (12 atoms): 42 s on 8 vCPUs (AMD EPYC).", "LDA single points in our DFT code, with a search for lower electronic states, 2 runs (167 to 168 atoms): 222 to 378 s each on 16 vCPUs (AMD EPYC, Intel Xeon).", "HSE06 relaxation of the unit cell in our DFT code, with starts or steps proposed by the learned potential PET-MAD (12 atoms): 51 s on 8 vCPUs (AMD EPYC).", "HSE06 single points in our DFT code, with a search for lower electronic states, 2 runs (167 to 168 atoms): 2,705 to 5,028 s each on 16 vCPUs (AMD EPYC)."]}